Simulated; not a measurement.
{"formula": "Mg3Ga3Sn", "space_group": "P6_3/m", "property": "electric field gradients and quadrupole couplings", "method": {"name": "r²SCAN", "program": "dft", "known_error": "In our tests on 74 crystals, 83 quadrupole couplings of various elements lay typically 10% from the measured ones, and within 25% four times in five, though small ones can be far off."}, "notes": ["The gradients are for atoms at rest. Vzz is the tensor's principal value of largest size. A coupling is the size of eQVzz/h, for the isotope's tabulated quadrupole moment Q (Stone, IAEA, INDC(NDS)-0833, 2021).", "Spin–orbit coupling is left out, which can move the gradients at and beside Sn. In our tests it moved some heavy elements' by next to nothing, and Bi's in Bi₂Se₃ by over half.", "The remaining notes are on the crystal's structure and ground state.", "r²SCAN puts grey tin, the reference for Sn, about 0.1 eV per atom too far below white tin, the metal (against the real difference in Mehl et al., arXiv:2010.07168). So a metal's formation energy can be about 0.1 eV too high for each Sn atom, as our fit to measured intermetallics also finds, with a wide scatter. That changes its energy above the hull only where elemental Sn is a competing phase."], "caution": "Some of these results are doubtful; see the notes after them.", "structure": {"cell": {"a": 8.276, "c": 4.749}, "sites": [["Mg", "6h", 0.4461, 0.0877, 0.25], ["Ga", "6h", 0.0311, 0.8207, 0.25], ["Sn", "2c", "1/3", "2/3", 0.25]], "relaxed_in": "r²SCAN", "starting_structure": "a calculated one from the Alexandria database"}, "values": {"sites": {"Mg": {"Vzz_1e21_V_per_m2": 0.13, "asymmetry": 0.69, "isotope": "25Mg", "quadrupole_coupling_size_MHz": 0.624, "highest_NQR_line_MHz": 0.174}, "Ga": {"Vzz_1e21_V_per_m2": 1.76, "asymmetry": 0.8, "Vzz_axis": "at right angles to c (towards a neighbouring Ga)", "isotope": "69Ga", "quadrupole_coupling_size_MHz": 7.29, "highest_NQR_line_MHz": 4.02}, "Sn": {"Vzz_1e21_V_per_m2": -8.78, "asymmetry": 0.0}}}, "ground_state": {"method": "r²SCAN", "program": "dft", "energy_above_hull_meV_per_atom": 136, "magnetic_order": "none"}, "notes_on_the_results": {"notes": ["At Ga, a coarser mesh of k-points changes the gradient by 19%.", "By Löwdin's projections, Ga's p orbital along the axis of Vzz holds 0.74 electrons, and the two across it 0.81 each on average. These counts move charge from anions to cations, so they compare only between sites with like neighbours, and to about 0.03 electron. In our tests an imbalance of under 0.2 electron followed the gradient poorly.", "At Mg and Sn, a coarser mesh of k-points may change the gradient by up to a quarter, or by 0.04 × 10²¹ V/m² where it is small."]}, "run_times": {"this_property": ["r²SCAN single point with electric field gradients, 2 runs (14 atoms): 8 s (396 k-points) and 12 s (896 k-points) on 16 vCPUs (AMD EPYC).", "r²SCAN single point (14 atoms, 396 k-points): 8 s on 16 vCPUs (AMD EPYC).", "Together these used 7.5 vCPU-minutes."]}}